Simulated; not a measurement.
{"formula": "HoZrSb", "space_group": "I4/mmm", "property": "electric field gradients and quadrupole couplings", "method": {"name": "r²SCAN+rVV10", "program": "our DFT code", "known_error": "In our tests on 74 crystals, none a known magnet or with a U, 83 quadrupole couplings lay typically 10% from the measured ones, but small ones can be far off, and in four salts with nearly degenerate d orbitals Fe's Mössbauer splittings were mostly 1.6 to 3 times too large."}, "notes": ["The gradients are for atoms at rest. Vzz is the tensor's principal value of largest size. A coupling is the size of eQVzz/h, for the isotope's tabulated quadrupole moment Q (Stone, IAEA, INDC(NDS)-0833, 2021).", "Spin–orbit coupling is left out, which can move the gradients at and beside Sb. In our tests it moved some heavy elements' by next to nothing, and Bi's in Bi₂Se₃ by over half.", "The gradients are those of the magnetic state, whose order, uneven filling of the orbitals or slight distortion can give a site a gradient or an asymmetry that the structure's symmetry forbids. Where it makes a site's atoms differ, the largest is given. An NQR line leaves out the hyperfine field of that order, which would split it.", "In our tests on five metals of lanthanides with 4f in the core, each relaxed in both codes, our DFT code's and VASP's gradients at atoms other than the lanthanide and Pt differed by up to a quarter, and small ones and their asymmetries by more.", "Any hyperfine field from the 4f moments of Ho is left out.", "The remaining notes are on the crystal's structure and ground state.", "Ho is calculated as trivalent, with its 4f electrons held in the core, so their moment and levels are left out. Its PAW file is pslibrary's, regenerated with an added f projector that was set by agreement with VASP.", "The ground state's values with spin–orbit coupling are our DFT code's without it, plus the changes that VASP finds in r²SCAN, since our DFT code can't add it with our PAW files that hold 4f electrons in the core."], "caution": "Some of these results are doubtful; see the notes after them.", "values": {"sites": {"Ho": {"Vzz_1e21_V_per_m2": null}, "Zr": {"Vzz_1e21_V_per_m2": 1.26, "asymmetry": 0.09, "isotope": "91Zr", "quadrupole_coupling_size_MHz": 5.35, "highest_NQR_line_MHz": 1.6}, "Sb": {"Vzz_1e21_V_per_m2": 2.05, "asymmetry": 0.0, "Vzz_axis": "along c (towards a neighbouring Ho)", "isotope": "121Sb", "quadrupole_coupling_size_MHz": 27.0, "highest_NQR_line_MHz": 8.09}}}, "structure": {"cell": {"a": 4.24, "c": 16.494}, "sites": [["Ho", "4e", 0, 0, 0.1766], ["Zr", "4c", 0, 0.5, 0], ["Sb", "4e", 0, 0, 0.366]], "relaxed_in": "r²SCAN+rVV10", "starting_structure": "a calculated one from the Materials Project"}, "ground_state": {"method": "r²SCAN+rVV10", "program": "our DFT code", "energy_above_hull_meV_per_atom": 0, "magnetic_order_without_4f_moments": "ferromagnetic", "kind_of_order_is_decided_in_this_method": false}, "notes_on_the_results": {"notes": ["In 10²¹ V/m², Vzz comes out as −7.63 (asymmetry 0.00) at Ho. That isn't given as a value, since the 4f electrons are frozen as a round shell, which leaves out their own gradient.", "By Löwdin's projections, Sb's p orbital along the axis of Vzz holds 1.27 electrons, and the two across it 1.27 each on average. These counts move charge from anions to cations, so they compare only between sites with like neighbours, and to about 0.03 electron. In our tests an imbalance of under 0.2 electron followed the gradient poorly.", "At Zr, a coarser mesh of k-points may change the gradient by up to a quarter, or by 0.04 × 10²¹ V/m² where it is small.", "The remaining notes are on the crystal's structure and ground state.", "The magnetic order is undecided, since the lowest states are too close to rank with confidence. DFT often gives a metal weak moments, outside its 4f shells, that the real one lacks, so this one's may not be real."]}, "run_times": {"this_property": ["Our DFT code, r²SCAN+rVV10 single point with electric field gradients, 2 runs (6 atoms, spin-polarised): 36 s (1,600 k-points) and 57 s (2,700 k-points) on 16 vCPUs (AMD EPYC).", "Our DFT code, r²SCAN+rVV10 single point (6 atoms, 576 k-points, spin-polarised): 60 s on 4 vCPUs (AMD EPYC).", "Together these used 29 vCPU-minutes."]}}